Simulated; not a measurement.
{"formula": "AgPaVS4", "space_group": "Imma", "property": "orbital make-up of the electronic states", "method": {"name": "r²SCAN, with Löwdin's projections of the states", "program": "our DFT code", "known_error": "In our tests on 61 crystals, our DFT code and VASP agreed within 0.05 eV on a centre and 1 point on a share nine times in ten, but another choice of orbitals often changes a share by 10 to 60% of itself, and typically moves a centre by 0.1 eV, or by 0.3 for an early metal's d and 0.7 for a metal's p."}, "notes": ["Our DFT code projects the states on free atoms' orbitals, made orthogonal by Löwdin's method, and our own script averages over energy, so counts and shares are approximate.", "A shell's centre is the mean energy of the middle 80% of its filled states, over all its element's atoms, and its marks are the means around their 10% and 90% points. Its count includes its share of the bonds, so a formally empty shell has one too.", "In reality the 5f states of Pa are much changed by spin–orbit coupling and by correlation, which are left out, so their figures are only a rough guide.", "The shares of the highest filled and the lowest empty state are means over any states that are degenerate with them. Those within 0.3 eV can differ, since a flatter band nearby can outweigh that state.", "The rest of the states lies in shells that aren't named, such as most elements' outer s, or in no orbital, as between the atoms. Most metals' empty p shells aren't projected on, so their neighbours' counts and shares take in part of that weight.", "The d shell of Pa is wide enough to take in part of the neighbours' states, so its weight in the filled states can be too high.", "The remaining notes are on the crystal's structure and ground state.", "Few compounds of Pa have been made, so a missing competing phase is likelier than usual.", "With spin–orbit coupling a gap in r²SCAN is usually too narrow, so it needn't be nearer the real one than the gap without.", "r²SCAN can choose the wrong magnetic order, or give one to a crystal that really has none."], "caution": "The crystal's structure or ground state is in some doubt; see the notes after the results.", "structure": {"cell": {"a": 7.444, "b": 8.148, "c": 10.048}, "sites": [["Ag", "4e", 0, 0.25, 0.6743], ["Pa", "4a", 0, 0, 0], ["V", "4c", 0.25, 0.25, 0.25], ["S", "8h", 0, 0.044, 0.2586], ["S", "8i", 0.2355, 0.25, 0.0009]], "relaxed_in": "r²SCAN", "starting_structure": "a calculated one from the Alexandria database"}, "values": {"filled_shells": {"Ag 4d": {"electrons_per_atom": 9.8, "centre_eV": -3.98, "lower_mark_eV": -5.1, "upper_mark_eV": -2.2}, "Pa 6d": {"electrons_per_atom": 2.7, "centre_eV": null, "lower_mark_eV": null, "upper_mark_eV": -2.2}, "Pa 5f": {"electrons_per_atom": 1.7, "centre_eV": -2.09, "lower_mark_eV": -4.0, "upper_mark_eV": -0.3}, "V 3d": {"electrons_per_atom": 3.7, "centre_eV": -1.34, "lower_mark_eV": -4.5, "upper_mark_eV": -0.1}, "S 3p": {"electrons_per_atom": 4.5, "centre_eV": -3.51, "lower_mark_eV": -5.2, "upper_mark_eV": -1.8}}, "shares_within_0.3_eV_of_the_valence_band_top_percent": {"V 3d": 70, "Pa 5f": 12, "S 3p": 11, "Pa 6d": 2, "Ag 4d": 2, "the rest": 3}, "shares_within_0.3_eV_of_the_conduction_band_bottom_percent": {"Pa 5f": 91, "V 3d": 2, "S 3p": 2, "Pa 6d": 2, "the rest": 2}, "shares_of_the_highest_filled_state_percent": {"V 3d": 52, "S 3p": 21, "Pa 5f": 15, "Ag 4d": 5, "Pa 6d": 2, "the rest": 5}, "shares_of_the_lowest_empty_state_percent": {"Pa 5f": 93, "S 3p": 1, "the rest": 6}}, "ground_state": {"method": "r²SCAN", "program": "our DFT code", "energy_above_hull_meV_per_atom": 0, "magnetic_order": "antiferromagnetic"}, "notes_on_the_results": {"notes": ["Part of Pa 6d lies far down, among the s bands, which pull its lower mark down to −13.4 eV, and can pull its centre too, which comes out at −5.58 eV, so neither is given as a value.", "Energies are from the valence-band top, and states are counted down to −12 eV, or −17 for Pa 6d, V 3d and S 3p. A shell may have gaps between its marks, so its centre is a mean and needn't be a level. Weight in a distant band can pull a mark far out, and the centre too.", "The remaining notes are on the crystal's structure and ground state.", "In its magnetic order, a distortion shifts atoms by up to 0.03 Å, which is averaged out in the structure that is given.", "The ground state's band edges weren't searched for again with spin–orbit coupling, so its gap with that may be too wide.", "Without a U, the gap in r²SCAN of a compound with moments on an open d shell can be several times too narrow."]}, "run_times": {"this_property": ["Our DFT code, r²SCAN single point with density of states (56 atoms, 36 k-points, 175-point k-mesh for the density of states, spin-polarised): 6.4 min on 16 vCPUs (Intel Xeon)."]}}